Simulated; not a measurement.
{"formula": "Sn2Se3", "space_group": "Pnma", "property": "Bader charges", "method": {"name": "r²SCAN+rVV10, with Bader's analysis of the density", "program": "our DFT code", "known_error": "In our tests on over 100 crystals, our DFT code's and VASP's mean charges of an element differed by 0.01 e in the median, and by about 0.3 e at most, in perchlorates, where our DFT code's match a calculation with all the electrons."}, "notes": ["Sites are numbered by element in the order of the structure's list, and are given only where an element's atoms differ by 0.05 e or more.", "A Bader charge is not an oxidation state: in a salt it's usually smaller, and in an alloy it also counts how the atoms share the space.", "Our own script averages the atoms' charges, and gives any maximum of the density on a bond between two like atoms of a non-metal or metalloid to those atoms.", "The values leave out spin–orbit coupling."], "caution": "The crystal's structure or ground state is in some doubt; see the notes after the results.", "structure": {"cell": {"a": 13.874, "b": 3.88, "c": 10.374}, "sites": [["Sn", "4c", 0.041, 0.25, 0.1549], ["Sn", "4c", 0.3463, 0.25, 0.9415], ["Se", "4c", 0.026, 0.25, 0.6835], ["Se", "4c", 0.2111, 0.25, 0.2705], ["Se", "4c", 0.3842, 0.25, 0.4943]], "relaxed_in": "r²SCAN+rVV10", "starting_structure": "a calculated one from the Alexandria database"}, "values": {"mean_charges_e": {"Sn": 1.12, "Se": -0.75}, "charges_of_unlike_sites_e": {"Sn1": 1.36, "Sn2": 0.89, "Se1": -0.79, "Se2": -0.73, "Se3": -0.72}, "mean_basin_volumes_Å3": {"Sn": 22.4, "Se": 31.6}}, "ground_state": {"method": "r²SCAN+rVV10", "program": "our DFT code", "energy_above_hull_meV_per_atom": 32, "magnetic_order": "none"}, "notes_on_the_results": {"notes": ["The remaining notes are on the crystal's structure and ground state.", "Another structure of this formula, one built by analogy with a form of Sn₂S₃, in space group Pnma too but with its atoms arranged differently, lies 26 meV per atom below the crystal.", "At its size, the gap in r²SCAN+rVV10 is typically 20 to 40% too narrow, by our tests, and can be under half the real one."]}, "run_times": {"this_property": ["Our DFT code, r²SCAN+rVV10 single point with Bader charges (20 atoms, 72 k-points): 27 s on 16 vCPUs (AMD EPYC)."]}}